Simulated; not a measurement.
{"formula": "CaO2", "space_group": "Immm", "property": "lattice thermal conductivity", "of": {"temperature_K": 300}, "method": {"name": "the phonons' Boltzmann equation with three-phonon, four-phonon and isotope scattering, and wave-like tunnelling between branches, on forces from r²SCAN", "program": "The DFT code, phono3py 4.13 and FourPhonon 1.3, with our own scripts for the force constants", "known_error": "In our test of r²SCAN near 300 K on 44 crystals that are bonded in three dimensions, it lay typically 13% above single crystals' measured values and 50% above polycrystals', and one in ten was off by a factor of 2."}, "notes": ["The conductivity is a mean over directions, for the perfect lattice as it is at 0 K, whether or not that survives to this temperature.", "The force constants were fitted to the forces in 114 randomly displaced supercells, with Born charges found by perturbation theory with r²SCAN.", "The strongest bonds set the cubic forces' share, which says little of a loosely held atom.", "The carriers' medians are weighted by the heat that each mode carries, and that of the free path needn't be the product of the other two. These medians follow whichever modes still carry the heat, so more scattering can raise them.", "Branches are counted from the lowest at each wavevector.", "The phonons' mesh has 5,850 wavevectors, and a listed mode's share of the heat is that of all its equivalent wavevectors together. The modes nearest Γ also stand for the longer waves that the mesh misses, so their shares, and those of the lowest frequencies, depend on the mesh. The four-phonon rates are sampled at random, so the lifetime and share of a mode that is scattered mostly that way can be far off.", "Tunnelling between branches is in the conductivity, and is left out of the shares of the heat and of the medians.", "Wavevectors q are in the reciprocal axes of the conventional cell.", "The remaining notes are on the crystal's structure and ground state.", "The gap in r²SCAN is typically 20 to 30% too narrow, by our tests."], "structure": {"cell": {"a": 3.995, "b": 4.177, "c": 4.564}, "sites": [["Ca", "2a", 0, 0, 0], ["O", "4h", 0, 0.1785, 0.5]], "relaxed_in": "r²SCAN", "starting_structure": "a calculated one from the Alexandria database"}, "values": {"conductivity_W_per_m_K": 12, "conductivity_by_axis_W_per_m_K": {"a": 11, "b": 9.4, "c": 15}, "isotopically_pure_conductivity_W_per_m_K": 12, "conductivity_in_100_nm_grains_W_per_m_K": 8.6, "conductivity_by_axis_within_one_100_nm_grain_W_per_m_K": {"a": 7.0, "b": 7.8, "c": 11}, "frequency_below_which_heat_is_carried_in_100_nm_grains_cm-1": {"50%": 159, "90%": 282}, "percent_of_heat_by_the_lowest_three_branches_in_100_nm_grains": 78, "lattice_thermal_diffusivity_mm2_per_s": 4.5, "isochoric_heat_capacity_MJ_per_m3_K": 2.63, "heat_carriers": {"median_free_path_nm": 13, "median_speed_km_per_s": 4.0, "median_lifetime_ps": 2.8, "percent_of_heat_capacity_that_carries_half_the_heat": 3.1}, "frequency_below_which_heat_is_carried_cm-1": {"50%": 127, "90%": 266}, "percent_of_heat_by_frequency_cm-1": {"0 to 50": 22, "50 to 100": 19, "100 to 150": 18, "150 to 200": 16, "200 to 250": 12, "250 to 300": 9, "over 300": 5}, "percent_of_heat_by_branch": {"1": 22, "2": 36, "3": 26, "4": 5, "5": 4, "6": 3, "7 to 9": 3}, "modes_that_carry_the_most_heat": [{"branch": 2, "at": "q = (1/15, 0, 0)", "equivalent_wavevectors": 2, "frequency_cm-1": 27, "speed_km_per_s": 4.8, "lifetime_ps": 430, "percent_of_heat": 6.0}, {"branch": 2, "at": "q = (0, 0, 1/13)", "equivalent_wavevectors": 2, "frequency_cm-1": 27, "speed_km_per_s": 4.8, "lifetime_ps": 360, "percent_of_heat": 5.1}, {"branch": 2, "at": "q = (1/15, 1/15, 0)", "equivalent_wavevectors": 4, "frequency_cm-1": 32, "speed_km_per_s": 4.3, "lifetime_ps": 71, "percent_of_heat": 1.4}, {"branch": 3, "at": "q = (1/15, 1/15, 1/13)", "equivalent_wavevectors": 8, "frequency_cm-1": 69, "speed_km_per_s": 7.7, "lifetime_ps": 12, "percent_of_heat": 1.3}, {"branch": 3, "at": "q = (1/15, 0, 1/13)", "equivalent_wavevectors": 4, "frequency_cm-1": 65, "speed_km_per_s": 8.3, "lifetime_ps": 16, "percent_of_heat": 1.1}, {"branch": 1, "at": "q = (1/15, 1/15, 0)", "equivalent_wavevectors": 4, "frequency_cm-1": 27, "speed_km_per_s": 3.5, "lifetime_ps": 85, "percent_of_heat": 1.0}, {"branch": 1, "at": "q = (0, 1/15, 1/13)", "equivalent_wavevectors": 4, "frequency_cm-1": 29, "speed_km_per_s": 4.4, "lifetime_ps": 40, "percent_of_heat": 0.8}, {"branch": 3, "at": "q = (0, 1/15, 0)", "equivalent_wavevectors": 2, "frequency_cm-1": 37, "speed_km_per_s": 7.0, "lifetime_ps": 29, "percent_of_heat": 0.8}], "heat_capacity_weighted_anharmonic_linewidth_percent_of_frequency": 2.4, "cubic_forces_at_classical_thermal_displacements_percent_of_harmonic": 23, "four_phonon_percent_of_heat_carrying_phonons_scattering": 20, "tunnelling_percent_of_conductivity": 2}, "ground_state": {"method": "r²SCAN", "program": "dft", "energy_above_hull_meV_per_atom": 21, "magnetic_order": "none"}, "notes_on_the_results": {"notes": ["The conductivity would be 2% lower in the relaxation-time approximation.", "Our own correction for the longest sound waves, which phono3py's mesh samples poorly, gives 9% of the conductivity.", "The grains' walls are taken to scatter every phonon. The conductivity in grains includes 0.27 W/(m K) of tunnelling, which was calculated again with the walls' scattering added to the modes' widths. The values by axis within one grain include tunnelling.", "No value is given without four-phonon scattering, since it came out over three times as high or unphysical, as can happen where a mode has almost no three-phonon decay on the mesh.", "By the fitted force constants, the lowest optical mode at Γ is 231 cm⁻¹, moving the atoms mostly along b, with 56% of its kinetic energy on O and 44% on Ca; and the lowest mode of the waves that double the cell, at q = (1/2, 1/2, 0), is 117 cm⁻¹, with 67% of its kinetic energy on Ca and 33% on O. A mode can be low because its atoms are heavy, so these shares needn't show which atom is held most loosely.", "A separate calculation of its harmonic spectrum, by frozen waves, found no imaginary mode at its own wavevectors.", "The remaining notes are on the crystal's structure and ground state.", "The crystal lies 21 meV per atom above another structure of this formula, one from OQMD in space group C2/c."]}, "run_times": {"this_property": ["Drawing of randomly displaced supercells: 1 s on 4 vCPUs (AMD EPYC).", "r²SCAN single point, 118 runs: from 5 s (18 atoms, 12 k-points) to 13 s (30 atoms, 18 k-points) on 4 vCPUs (AMD EPYC), summing to 17 min.", "r²SCAN DFPT permittivity and Born charges with their ground state (3 atoms, 6×6×6 k-mesh, further k-points of its own for the field's response): 12 s on 4 vCPUs (AMD EPYC).", "phono3py and FourPhonon, phonon Boltzmann transport with three-phonon scattering and randomly sampled four-phonon processes, after a fit of force constants to given forces (3 atoms, 5,850 three-phonon q-points): 7.0 min on 16 vCPUs (Intel Xeon).", "Together these used 3.0 vCPU-hours."]}}